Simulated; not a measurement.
{"formula": "SrSn6Bi2", "space_group": "C2/m", "property": "Bader charges", "method": {"name": "r²SCAN+rVV10, with Bader's analysis of the density", "program": "our DFT code", "known_error": "In our tests on over 100 crystals, our DFT code's and VASP's mean charges of an element differed by 0.01 e in the median, and by about 0.3 e at most, in perchlorates, where our DFT code's match a calculation with all the electrons."}, "notes": ["Sites are numbered by element in the order of the structure's list, and are given only where an element's atoms differ by 0.05 e or more.", "A Bader charge is not an oxidation state: in a salt it's usually smaller, and in an alloy it also counts how the atoms share the space.", "Our own script averages the atoms' charges, and gives any maximum of the density on a bond between two like atoms of a non-metal or metalloid to those atoms.", "Electrons between the atoms, as in an electride, count as an atom's unless the density has a maximum there.", "The values leave out spin–orbit coupling."], "structure": {"cell": {"a": 8, "b": 10.664, "c": 6.639, "beta": 104.97}, "sites": [["Sr", "2a", 0, 0, 0], ["Sn", "4h", 0, 0.138, 0.5], ["Sn", "8j", 0.1681, 0.281, 0.2059], ["Bi", "4i", 0.447, 0, 0.2646]], "relaxed_in": "r²SCAN+rVV10", "starting_structure": "a calculated one from the Alexandria database"}, "values": {"mean_charges_e": {"Sr": 1.37, "Sn": -0.14, "Bi": -0.28}, "charges_of_unlike_sites_e": {"Sn1": -0.27, "Sn2": -0.07}, "mean_basin_volumes_Å3": {"Sr": 20.8, "Sn": 30.3, "Bi": 35.4}}, "ground_state": {"method": "r²SCAN+rVV10", "program": "our DFT code", "energy_above_hull_meV_per_atom": 74, "magnetic_order": "none"}, "run_times": {"this_property": ["Our DFT code, r²SCAN+rVV10 single point with Bader charges (9 atoms, 360 k-points): 18 s on 16 vCPUs (AMD EPYC)."]}}